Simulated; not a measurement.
{"formula": "BaSiO3", "space_group": "P2_12_12_1", "property": "point defect", "of": {"defect": "interstitial H"}, "method": {"name": "r²SCAN supercell at one k-point, searched from several starting structures in PBEsol, relaxed in VASP, given its energies by single points in our DFT code, corrected for its size, and set against HSE06's band edges, with VASP's changes of energy in a larger supercell of 160 atoms", "program": "VASP 6.6.1 for the supercells' structures, with our DFT code for their energies, our DFT code for the band edges and the permittivity, and pydefect 0.10.1 for the correction", "known_error": "Hydrogen's levels were 0.07 eV from measured ones on average in eight semiconductors, though in wide gaps it came out deep where a shallow state is also seen; formation energies were 0.5 eV off for Schottky and Frenkel pairs, nearly all in halides, and a like calculation of neutral oxygen vacancies was 0.8 eV off; those tests had no larger supercell. All those tests but the oxygen vacancies' had VASP's energies for the supercells, and not our DFT code's. The cells weren't relaxed again in our DFT code, which would usually change the energies only slightly."}, "notes": ["Charges from +1 to −1 were calculated, in a supercell of 80 atoms whose images lie 10.8 Å apart. There, at one mean-value k-point, away from Γ, VASP relaxed 17 defect structures with PBEsol, and then, with r²SCAN, the best at each charge that the defect held. A relaxation stops, often at its first step in the second functional, once it is predicted to gain under 4 meV more in the first or 8 meV in the second, and that gain is counted. One that runs out of steps may have up to 50 meV left. The size correction (after Kumagai and Oba) uses a static permittivity of 10.3 to 16.2 by axis.", "Only its likeliest places were calculated, so a lower one may have been missed. Only the nearest neighbours are listed, so longer bonds may be left out. HSE06 often makes so wide a gap too narrow, by a few tenths of an eV or, in the widest, by over 2 eV, so levels may lie further from one edge or both than is given, and one just inside the true gap may be missed. The edges' error also passes into the formation energies of charged states, and of those with a shallow or localised carrier.", "The remaining notes are on the crystal's structure and ground state.", "A real form can lie above another if it is made at high pressure or temperature. DFT can also misrank two forms, as r²SCAN puts rutile above anatase, and hcp Co above bcc.", "The gap in r²SCAN is typically 20 to 30% too narrow, by our tests."], "values": {"host_band_gap_eV": 6.38, "stable_charges": [1, -1], "transition_levels": [{"charges": "+1/-1", "above_valence_band_eV": 4.32, "below_conduction_band_eV": 2.06}], "formation_energy_with_fermi_level_at_valence_band_top_eV": {"+1": -2.33, "-1": 6.31}, "formation_energy_with_fermi_level_in_mid_gap_eV": 0.86, "growth_for_these_energies": {"favours_the_defect": "most", "chemical_potentials_from_elements_at_0_K_eV": {"H": -0.71}, "in_equilibrium_with": ["H₂ gas at 1000 K and 1 bar"]}}, "structure": {"cell": {"a": 4.589, "b": 5.618, "c": 12.475}, "sites": [["Ba", "4a", 0.229, 0.1867, 0.1426], ["Si", "4a", 0.1759, 0.8004, 0.9266], ["O", "4a", 0.1771, 0.2794, 0.5434], ["O", "4a", 0.2408, 0.0762, 0.904], ["O", "4a", 0.2436, 0.6141, 0.8329]], "relaxed_in": "r²SCAN", "starting_structure": "a calculated one from the Materials Project"}, "ground_state": {"method": "r²SCAN", "program": "our DFT code", "energy_above_hull_meV_per_atom": 15, "magnetic_order": "none"}, "notes_on_the_results": {"notes": ["Aligned by the mean electrostatic potential, HSE06's valence-band top lies 0.80 eV below r²SCAN's, and its conduction-band bottom 0.27 eV above r²SCAN's, whose gap is 5.31 eV with the supercell's settings. Unless it is said below, a deep level stays put while those edges move, so its depth changes by that edge's shift.", "The formation energies and levels are from single points in our DFT code with r²SCAN, at the same k-point, on the structures that VASP relaxed: the perfect cell's and the defect's at charges of +1, 0 and −1. The elements' energies are our DFT code's too, as the chemical potentials are. The structures, the spins, the orbitals that decide which states count and the changes in the larger supercell are VASP's. So are r²SCAN's own gap and band edges above.", "With r²SCAN, VASP also relaxed the states that are stable or nearly so in a larger supercell, of 160 atoms whose images lie 14.5 Å apart, and corrected them likewise. That changed their energies by −0.10 eV at +1, 0.00 eV at 0 and +0.05 eV at −1. The results include those changes, while the structures and any other state's energy are the first cell's. Counting from the valence-band top, the first cell alone gave (+1/−1) at 4.24 eV. A still larger cell might move the formation energy by up to as much again, either way.", "The level (+1/−1) takes more than one electron at once (negative U), and there the charge 0 lies 1.07 eV higher.", "At a charge of +1, it has 1 O at 1.02 Å. At a charge of −1, it has 1 Si at 1.66 Å and 1 Ba at 2.53 Å.", "With the Fermi level at the valence-band top, the formation energy is 3.06 eV at a charge of 0. By these runs that charge is never stable.", "H₂ is taken as no richer than at 1000 K and 1 bar, and all else is at 0 K. Steam and hydrogen's other gaseous compounds are counted only as solids at 0 K, so in a crystal that hydrogen reduces easily the true formation energy is higher. With the Fermi level less than 2.33 eV above the valence-band top, or less than 0.07 eV below the conduction-band bottom, its energy is below zero, so it would form until it had pushed the Fermi level back.", "The remaining notes are on the crystal's structure and ground state.", "The crystal lies 15 meV per atom above another structure of this formula, one from the Materials Project in space group C2/c."]}, "run_times": {"this_property": ["Our DFT code, r²SCAN single point, 5 runs: from 8 s (20 atoms, 32 k-points) to 40 s (80 atoms, 1 k-point) on 4 vCPUs, summing to 2.1 min.", "Our DFT code, HSE06 single point with band energies (20 atoms, 18 k-points, bands at 7 k-points): 71 s on 16 vCPUs (AMD EPYC 9R45).", "Our DFT code, r²SCAN single point with band energies (20 atoms, 64 k-points, bands at 4 k-points): 16 s on 4 vCPUs (Intel Xeon 6975P-C).", "Our DFT code, r²SCAN DFPT Γ-point phonons, permittivity and Born charges with their ground state (20 atoms, 32 k-points, further k-points of its own for the field's response): 47 s on 16 vCPUs (AMD EPYC).", "pydefect, finite-size charge corrections, 18 runs: 2 s each on 4 vCPUs (Intel Xeon), summing to 36 s.", "Its runs, timed or not, include those on the perfect crystal, and any on an element, but not those behind its hull of competing phases."]}}